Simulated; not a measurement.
{"formula": "Gd2Pd3PtSn2", "space_group": "P3m1", "property": "plasma frequency and Fermi velocity", "method": {"name": "r²SCAN", "program": "The DFT code and BoltzTraP2 26.3.1", "known_error": "In our tests on 28 metals, its plasma frequencies missed the measured ones by 13% in the median and were mostly too high, most of all in the magnets Fe and FeSn, at 1.7 and 2.6 times the measured."}, "notes": ["BoltzTraP2 interpolated the bands from 396 irreducible k-points. The sums over the Fermi surface are at 300 K, without spin–orbit coupling. The plasma frequency is Drude's, unscreened. All electrons are taken to have one mean free path λ, which isn't calculated. Correlations that make electrons heavier are left out.", "These are the figures of the magnetic order that is given, and can change much with that order.", "The remaining notes are on the crystal's structure and ground state.", "r²SCAN can choose the wrong magnetic order in a metal."], "caution": "The crystal's structure or ground state is in some doubt; see the notes after the results.", "values": {"plasma_frequency_eV": 4.83, "rms_fermi_velocity_1e5_m_per_s": 6.14, "resistivity_times_mean_free_path_1e-16_ohm_m2": 13.8, "lowest_plasma_frequency_eV": 3.39, "highest_plasma_frequency_eV": 5.41, "resistivity_times_mean_free_path_along_best_axis_1e-16_ohm_m2": 11.5, "resistivity_times_mean_free_path_along_worst_axis_1e-16_ohm_m2": 23.3, "spin_polarisation_of_current_percent": -15}, "structure": {"cell": {"a": 4.568, "c": 9.066}, "sites": [["Gd", "1a", 0, 0, 0], ["Gd", "1b", "1/3", "2/3", 0.4966], ["Pd", "1a", 0, 0, 0.3354], ["Pd", "1a", 0, 0, 0.6651], ["Pd", "1b", "1/3", "2/3", 0.8296], ["Pt", "1b", "1/3", "2/3", 0.1625], ["Sn", "1c", "2/3", "1/3", 0.2446], ["Sn", "1c", "2/3", "1/3", 0.745]], "relaxed_in": "r²SCAN", "starting_structure": "a calculated one from the Open Quantum Materials Database"}, "ground_state": {"method": "r²SCAN", "program": "dft", "energy_above_hull_meV_per_atom": 5, "magnetic_order": "ferromagnetic", "kind_of_order_is_decided_in_this_method": false}, "notes_on_the_results": {"notes": ["The plasma frequency is 5.41 eV in the ab plane and 3.39 along c, with a root mean square of 4.83.", "The resistivity times λ is 11.5 × 10⁻¹⁶ Ω m² in the ab plane and 23.3 along c, with a harmonic mean of 13.8.", "The mean plasma frequency is 3.15 eV for the majority spin and 3.66 eV for the minority spin, which add in squares. In these sums the two spins have 0.24 and 0.25 states per eV and atom, with root-mean-square velocities of 5.71 and 6.53 × 10⁵ m/s. With one relaxation time, the current's spin polarisation is 15%, in favour of the minority spin.", "The remaining notes are on the crystal's structure and ground state.", "The magnetic order is undecided, since the lowest states are too close to rank with confidence."]}, "run_times": {"this_property": ["r²SCAN single point with band energies, 5 runs (8 atoms, 576 k-points, spin-polarised): from 13 s (bands at 58 k-points) to 78 s (bands at 320 k-points) on 16 vCPUs, summing to 3.4 min.", "BoltzTraP2, band interpolation and Boltzmann transport, 3 runs (8 atoms, 12 bands): from 10 s (58 irreducible k-points) to 15 s (396 irreducible k-points) on 4 vCPUs (Intel Xeon), summing to 37 s.", "Together these used 56 vCPU-minutes."]}}